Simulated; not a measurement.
{"formula": "Pd2AgTl", "space_group": "P4/mmm", "property": "electric field gradients and quadrupole couplings", "method": {"name": "r²SCAN", "program": "our DFT code", "known_error": "In our tests on 74 crystals, 83 quadrupole couplings of various elements lay typically 10% from the measured ones, and within 25% four times in five, though small ones can be far off."}, "notes": ["The gradients are for atoms at rest. Vzz is the tensor's principal value of largest size. A coupling is the size of eQVzz/h, for the isotope's tabulated quadrupole moment Q (Stone, IAEA, INDC(NDS)-0833, 2021).", "Spin–orbit coupling is left out, which can move the gradients at and beside Tl. In our tests it moved some heavy elements' by next to nothing, and Bi's in Bi₂Se₃ by over half.", "The gradient at Pd is what is left of large parts that cancel. In our repeats of gradients over 0.3 × 10²¹ V/m² that passed our other checks, our DFT code's and VASP's sizes differed by over a quarter at 3 of 36 sites of Pd and 12 of 55 of Pt.", "We haven't compared a gradient at Tl with measurement, so the known error doesn't cover it."], "caution": "Some of these results are doubtful; see the notes after them.", "values": {"sites": {"Pd": {"Vzz_1e21_V_per_m2": -5.5, "asymmetry": 0.43, "Vzz_axis": "at right angles to c", "isotope": "105Pd", "quadrupole_coupling_size_MHz": 87.8, "highest_NQR_line_MHz": 25.5}, "Ag": {"Vzz_1e21_V_per_m2": -5.51, "asymmetry": 0.0}, "Tl": {"Vzz_1e21_V_per_m2": -5.84, "asymmetry": 0.0}}}, "structure": {"cell": {"a": 4.235, "c": 3.841}, "sites": [["Pd", "2e", 0, 0.5, 0.5], ["Ag", "1a", 0, 0, 0], ["Tl", "1c", 0.5, 0.5, 0]], "relaxed_in": "r²SCAN", "starting_structure": "a calculated one from the Open Quantum Materials Database"}, "ground_state": {"method": "r²SCAN", "program": "our DFT code", "energy_above_hull_meV_per_atom": 0, "magnetic_order": "none"}, "notes_on_the_results": {"notes": ["By Löwdin's projections, Pd's d orbitals hold 9.45 electrons, and dxy + dx²−y² − (dxz + dyz)/2 − dz² is −0.05, with z along the axis of Vzz. These counts move charge from anions to cations, so they compare only between sites with like neighbours, and to about 0.03 electron. A positive imbalance makes Vzz more positive, but uneven p orbitals, which aren't counted, often outweigh it.", "At Ag and Tl, a coarser mesh of k-points may change the gradient by up to a quarter, or by 0.04 × 10²¹ V/m² where it is small."]}, "run_times": {"this_property": ["Our DFT code, r²SCAN single point with electric field gradients (4 atoms, 14,196 k-points): 17 s on 16 vCPUs (Intel Xeon).", "Our DFT code, r²SCAN single point with electric field gradients (4 atoms, 5,488 k-points): 35 s on 4 vCPUs (Intel Xeon).", "Our DFT code, r²SCAN single point (4 atoms, 2,904 k-points): 31 s on 4 vCPUs (Intel Xeon).", "Together these used 8.9 vCPU-minutes."]}}